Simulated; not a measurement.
{"formula": "Ba7Ca5", "space_group": "C2/m", "property": "magnetic moments under pressure", "method": {"name": "r²SCAN, from cells of slightly less and more volume with the shape and atoms relaxed, at 0 K", "program": "dft", "known_error": "In our tests of r²SCAN on three strongly magnetic metals, the net moment's fall with pressure was within 12% of the measured one in two of them, but three times too small in YFe₂, and in 29 crystals whose d ln m/d ln V was 1 or more, another meta-GGA found no magnetic order in half, and typically differed by a factor of two in the rest."}, "caution": "Some of these results are doubtful; see the notes after them.", "values": {"log_moment_slope_with_log_volume": 0.25, "hydrostatic_bulk_modulus_GPa": 10.5}, "structure": {"cell": {"a": 14.603, "b": 6.824, "c": 13.647, "beta": 90.55}, "sites": [["Ba", "2a", 0, 0, 0], ["Ba", "4i", 0.1712, 0, 0.2457], ["Ba", "4i", 0.3372, 0, 0.5018], ["Ba", "4i", 0.4914, 0, 0.2349], ["Ca", "2c", 0, 0, 0.5], ["Ca", "4i", 0.1634, 0, 0.7392], ["Ca", "4i", 0.3145, 0, 0.9824]], "relaxed_in": "r²SCAN", "starting_structure": "a calculated one from the Alexandria database"}, "ground_state": {"method": "r²SCAN", "program": "dft", "energy_above_hull_meV_per_atom": 25, "magnetic_order": "ferromagnetic"}, "notes_on_the_results": {"notes": ["With 2% less and more volume (steps of 0.02 in ln V), and the shape and atoms relaxed, in the same magnetic order, the pressure changes by +0.22 and −0.20 GPa, which is a bulk modulus of 10.5 GPa. Each 1% of volume changes a by 0.25%, b by 0.35% and c by 0.39%, and the angles too.", "The integral of the spin density's size, which is 0.52 μB per atom, changes by −0.55% when squeezed and by +0.44% when stretched, so d ln m/d ln V is 0.25. The net moment changes by +0.015 and −0.011 μB per formula unit.", "Its elastic constants didn't settle whether the structure is mechanically stable, and these results are for it with its symmetry kept.", "The remaining notes are on the crystal's structure and ground state.", "Another structure of this formula, one from Alexandria in space group Cmmm, lies 6 meV per atom below the crystal.", "DFT often gives a metal weak moments that the real one lacks, so this one's may not be real."]}, "run_times": {"this_property": ["r²SCAN relaxation in a fixed cell, 9 runs (12 atoms, 128 k-points, spin-polarised): from 1.8 min (1 step) to 4.9 min (3 steps) on 16 vCPUs (Intel Xeon), summing to 34 min."]}}